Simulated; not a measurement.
{"formula": "AgCr2S4", "space_group": "Fd-3m", "property": "lattice thermal conductivity", "of": {"temperature_K": 300}, "method": {"name": "the phonons' Boltzmann equation with three-phonon, four-phonon and isotope scattering but none by electrons or spins, and wave-like tunnelling between branches, on forces from r²SCAN", "program": "The DFT code, phono3py 4.13 and FourPhonon 1.3, with our own scripts for the force constants", "known_error": "In our test on six metals, against the lattice's part in published calculations that have the electrons' scattering, three came within 15% and three were about 2 to 4 times too high, and four carbides and nitrides that we checked for their high values were 4 to 9 times too high."}, "notes": ["The crystal is taken as perfectly ordered, and any mixing of its elements on one kind of site, as in a solid solution, would usually lower the conductivity, and greatly if their masses differ widely.", "The conductivity is a mean over directions, for the perfect lattice as it is at 0 K, whether or not that survives to this temperature.", "The force constants were fitted to the forces in 44 randomly displaced supercells, without the long-range forces of Born charges, which need a gap.", "The forces are those of the ferromagnetic state that was calculated, at 0 K. Heat that the spins carry is left out, and so is their scattering of phonons. That scattering would lower the lattice's part, above all where the spins are disordered.", "In r²SCAN the crystal has no gap, or one of under 0.1 eV. Heat that electrons carry, which is most of a good metal's, is left out, and so is their scattering of phonons. In our test, InAs, InSb and black phosphorus, whose calculated gaps are under 0.1 eV, came within 13% of their measured conductivities. Cu, TiC and θ-TaN came within 15% of the lattice's part in published calculations that have that scattering, but W was 4 times as high. Al was about 2 to 3.5 times as high as published even without it. TiN, HfN, TaC and NbC, which were checked for their high values, were 4 to 9 times as high as published lattice parts.", "The strongest bonds set the cubic forces' share, which says little of a loosely held atom.", "The carriers' medians are weighted by the heat that each mode carries, and that of the free path needn't be the product of the other two. These medians follow whichever modes still carry the heat, so more scattering can raise them.", "Branches are counted from the lowest at each wavevector.", "The phonons' mesh has 729 wavevectors, and a listed mode's share of the heat is that of all its equivalent wavevectors together. The modes nearest Γ also stand for the longer waves that the mesh misses, so their shares, and those of the lowest frequencies, depend on the mesh.", "Tunnelling between branches is in the conductivity, and is left out of the shares of the heat and of the medians.", "The heat capacity and the diffusivity too are the vibrations' alone.", "The supercells' electrons are smeared by 0.2 eV, which weakens any anomaly that comes from the Fermi surface.", "Wavevectors q are in the reciprocal axes of the conventional cell.", "The remaining notes are on the crystal's structure and ground state.", "Without a U, r²SCAN can turn an insulating sulfide or selenide with moments into a metal, as r²SCAN did GaV₄S₈ in our tests, though most such metals had no gap in HSE06 either.", "r²SCAN can give a metal moments that are too large, or that the real one lacks, and can choose the wrong order."], "caution": "Some of these results are doubtful; see the notes after them.", "values": {"conductivity_W_per_m_K": 7.3, "isotopically_pure_conductivity_W_per_m_K": 7.3, "conductivity_in_100_nm_grains_W_per_m_K": 4.0, "frequency_below_which_heat_is_carried_in_100_nm_grains_cm-1": {"50%": 59, "90%": 159}, "percent_of_heat_by_the_lowest_three_branches_in_100_nm_grains": 60, "lattice_thermal_diffusivity_mm2_per_s": 3.6, "isochoric_heat_capacity_MJ_per_m3_K": 2.0, "heat_carriers": {"median_free_path_nm": 73, "median_speed_km_per_s": 2.2, "median_lifetime_ps": 31, "percent_of_heat_capacity_that_carries_half_the_heat": 0.82}, "frequency_below_which_heat_is_carried_cm-1": {"50%": 39, "90%": 143}, "percent_of_heat_by_frequency_cm-1": {"0 to 20": 16, "20 to 40": 34, "40 to 60": 21, "60 to 80": 7, "80 to 100": 1, "100 to 120": 3, "120 to 140": 7, "140 to 160": 6, "160 to 180": 2, "over 180": 4}, "percent_of_heat_by_branch": {"1": 25, "2": 30, "3": 22, "4": 1, "5": 0, "6": 0, "7 to 42": 21}, "modes_that_carry_the_most_heat": [{"branch": 3, "at": "q = (1/9, 1/9, 1/9)", "equivalent_wavevectors": 8, "frequency_cm-1": 34, "speed_km_per_s": 5.2, "lifetime_ps": 84, "percent_of_heat": 10.0}, {"branch": 3, "at": "q = (2/9, 0, 0)", "equivalent_wavevectors": 6, "frequency_cm-1": 36, "speed_km_per_s": 4.8, "lifetime_ps": 56, "percent_of_heat": 4.1}, {"branch": 2, "at": "q = (2/9, 0, 0)", "equivalent_wavevectors": 6, "frequency_cm-1": 19, "speed_km_per_s": 2.5, "lifetime_ps": 210, "percent_of_heat": 4.0}, {"branch": 1, "at": "q = (2/9, 0, 0)", "equivalent_wavevectors": 6, "frequency_cm-1": 19, "speed_km_per_s": 2.5, "lifetime_ps": 210, "percent_of_heat": 4.0}, {"branch": 1, "at": "q = (1/9, 1/9, 1/9)", "equivalent_wavevectors": 8, "frequency_cm-1": 14, "speed_km_per_s": 2.1, "lifetime_ps": 190, "percent_of_heat": 3.8}, {"branch": 2, "at": "q = (1/9, 1/9, 1/9)", "equivalent_wavevectors": 8, "frequency_cm-1": 14, "speed_km_per_s": 2.1, "lifetime_ps": 190, "percent_of_heat": 3.8}, {"branch": 1, "at": "q = (1/3, 1/9, 1/9)", "equivalent_wavevectors": 24, "frequency_cm-1": 28, "speed_km_per_s": 2.4, "lifetime_ps": 62, "percent_of_heat": 3.5}, {"branch": 2, "at": "q = (2/9, 2/9, 0)", "equivalent_wavevectors": 12, "frequency_cm-1": 27, "speed_km_per_s": 2.5, "lifetime_ps": 98, "percent_of_heat": 3.2}], "heat_capacity_weighted_anharmonic_linewidth_percent_of_frequency": 1.0, "cubic_forces_at_classical_thermal_displacements_percent_of_harmonic": 20, "four_phonon_percent_of_heat_carrying_phonons_scattering": 8, "tunnelling_percent_of_conductivity": 4}, "structure": {"origin_choice": 2, "cell": {"a": 10.142}, "sites": [["Ag", "8a", 0.125, 0.125, 0.125], ["Cr", "16d", 0.5, 0.5, 0.5], ["S", "32e", 0.2641, 0.2641, 0.2641]], "relaxed_in": "r²SCAN", "starting_structure": "a calculated one from the Materials Project"}, "ground_state": {"method": "r²SCAN", "program": "dft", "energy_above_hull_meV_per_atom": 5, "magnetic_order": "ferromagnetic"}, "notes_on_the_results": {"notes": ["Its phonons live so long that scattering by electrons, which is left out, may well dominate. So the conductivity may be several times too high, and fall too fast with temperature.", "The conductivity would be 8% higher without four-phonon scattering, and unchanged in the relaxation-time approximation.", "Our own correction for the longest sound waves, which phono3py's mesh samples poorly, gives 14% of the conductivity.", "The grains' walls are taken to scatter every phonon. The conductivity in grains includes 0.26 W/(m K) of tunnelling, which was calculated again with the walls' scattering added to the modes' widths.", "Tunnelling isn't calculated again for the mean values without four-phonon scattering and with one isotope of each element, but is held at 0.28 W/(m K).", "By the fitted force constants, the lowest optical mode at Γ is 91 cm⁻¹, with 94% of its kinetic energy on Ag; and the lowest mode of the waves that double the cell, at L, is 48 cm⁻¹, moving the atoms mostly across the wavevector, with 36% of its kinetic energy on S, 34% on Ag and 30% on Cr. A mode can be low because its atoms are heavy, so these shares needn't show which atom is held most loosely.", "A separate calculation of its harmonic spectrum, by frozen waves, found no imaginary mode at its own wavevectors.", "The remaining notes are on the crystal's structure and ground state.", "Learned potentials relaxed some other structures of this formula and put them higher, and DFT didn't calculate them, so one may still be lower."]}, "run_times": {"this_property": ["Drawing of randomly displaced supercells: 1 s on 4 vCPUs (AMD EPYC).", "r²SCAN single point, 48 runs (spin-polarised): from 29 s (42 atoms, 24 k-points) to 3.5 min (70 atoms, 24 k-points) on 16 vCPUs, summing to 50 min.", "phono3py and FourPhonon, phonon Boltzmann transport with three-phonon scattering and randomly sampled four-phonon processes, after a fit of force constants to given forces (14 atoms, 729 three-phonon q-points): 1.7 min on 16 vCPUs (AMD EPYC).", "Together these used 14 vCPU-hours."]}}